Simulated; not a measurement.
{"formula": "V12RuSi3", "space_group": "Pmmm", "property": "Mössbauer parameters", "of": {"nucleus": "99Ru"}, "method": {"name": "r²SCAN", "program": "dft", "known_error": "In our tests its isomer shifts missed 11 measured ones by 0.06 mm/s on average, of a range of 1.9."}, "notes": ["The parameters are for atoms at rest. Velocities are for the γ ray of 89.4 keV. The coupling is eQVzz, for the excited level's tabulated quadrupole moment Q of +231 mb (Stone, IAEA, INDC(NDS)-0833, 2021).", "The isomer shift is against Ru metal, from the density at the nucleus by a straight line that is fitted to the measured shifts of 11 sites. Four of those are complex ions, which we calculated in salts of our own choice. We haven't compared this nucleus's calculated couplings with measured ones."], "structure": {"cell": {"a": 4.693, "b": 4.69, "c": 9.385}, "sites": [["V", "2m", 0, 0.2492, 0], ["V", "2n", 0, 0.2465, 0.5], ["V", "2s", 0.5, 0, 0.121], ["V", "2s", 0.5, 0, 0.3706], ["V", "4x", 0.2504, 0.5, 0.2513], ["Ru", "1f", 0.5, 0.5, 0], ["Si", "1h", 0.5, 0.5, 0.5], ["Si", "2q", 0, 0, 0.252]], "relaxed_in": "r²SCAN", "starting_structure": "a calculated one from the Alexandria database"}, "values": {"sites": {"Ru": {"isomer_shift_mm_per_s": 0.44, "quadrupole_coupling_mm_per_s": 0.17, "Vzz_1e21_V_per_m2": 2.2, "asymmetry": 0.34, "Vzz_axis": "along c"}}}, "ground_state": {"method": "r²SCAN", "program": "dft", "energy_above_hull_meV_per_atom": 11, "magnetic_order": "none"}, "notes_on_the_results": {"notes": ["By Löwdin's projections, Ru's d orbitals hold 7.33 electrons, and dxy + dx²−y² − (dxz + dyz)/2 − dz² is 0.00, with z along the axis of Vzz. These counts move charge from anions to cations, so they compare only between sites with like neighbours, and to about 0.03 electron. A positive imbalance makes Vzz more positive, but uneven p orbitals, which aren't counted, often outweigh it."]}, "run_times": {"this_property": ["r²SCAN single point with electric field gradients, 2 runs (16 atoms): 11 s (448 k-points) and 20 s (900 k-points) on 16 vCPUs (AMD EPYC).", "r²SCAN single point (16 atoms, 448 k-points): 24 s on 16 vCPUs (AMD EPYC).", "Together these used 15 vCPU-minutes."]}}